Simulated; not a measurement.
{"formula": "Zn2SiO4", "space_group": "Pnma", "property": "point defect", "of": {"defect": "O vacancy", "site": ["O", "4c", 0.3878, 0.25, 0.8567]}, "method": {"name": "DD-RSH-CAM supercell at one k-point, with the atoms held where r²SCAN left them after a search in PBEsol, and corrected for its size", "program": "VASP 6.6.1, with our DFT code for the band gap and the permittivities, and pydefect 0.10.1 for the correction", "known_error": "Seven anion vacancies' levels were 0.2 eV from measured ones on average."}, "notes": ["Only the nearest neighbours are listed, so longer bonds may be left out.", "In our tests on nine oxides of Zn, Cd or main-group metals, DD-RSH-CAM's gap was always wider than the measured one, by 0.7 eV on average. So this gap may be too wide, and levels may lie nearer one edge or both than is given.", "The remaining notes are on the crystal's structure and ground state.", "The measured crystal that matches it was made under high pressure, and may be only metastable at normal pressure.", "A real form can lie above another if it is made at high pressure or temperature. DFT can also misrank two forms, as r²SCAN puts rutile above anatase, and hcp Co above bcc.", "The gap in r²SCAN is typically 20 to 30% too narrow, by our tests."], "caution": "Some of these results are doubtful; see the notes after them.", "values": {"host_band_gap_eV": 7.05, "stable_charges": [2, 0], "further_charges_may_be_stable": true, "transition_levels": [{"charges": "+2/0", "above_valence_band_eV": 3.98, "below_conduction_band_eV": 3.07}]}, "structure": {"cell": {"a": 10.279, "b": 6.657, "c": 5.064}, "sites": [["Zn", "8d", 0.156, 0.0004, 0.1755], ["Si", "4c", 0.4079, 0.25, 0.1767], ["O", "4c", 0.0606, 0.25, 0.2383], ["O", "4c", 0.3878, 0.25, 0.8567], ["O", "8d", 0.1629, 0.5497, 0.795]], "relaxed_in": "r²SCAN", "starting_structure": "a measured one from the Crystallography Open Database"}, "ground_state": {"method": "r²SCAN", "program": "our DFT code", "energy_above_hull_meV_per_atom": 14, "magnetic_order": "none"}, "notes_on_the_results": {"notes": ["Charges from +2 to 0 were calculated, in a supercell of 112 atoms whose images lie 12.1 Å apart. There, at one mean-value k-point, away from Γ, VASP relaxed ten defect structures with PBEsol, and then, with r²SCAN, the best at each charge that the defect held. A relaxation stops, often at its first step in the second functional, once it is predicted to gain under 4 meV more in the first or 8 meV in the second, and that gain is counted. One that runs out of steps may have up to 50 meV left. The size correction (after Kumagai and Oba) uses a static permittivity of 6.2 to 6.8 by axis. Of three sites it is on the one that is lowest at a charge of +2, by 0.14 and 0.57 eV in PBEsol. Its other charges were started only there, and on another site its levels may differ.", "VASP then ran DD-RSH-CAM on three of the defect's structures and on the perfect cell, with the atoms held. Those are the states that were stable in r²SCAN or might become so, and the hybrid hasn't tested any other charge. The valence-band top is the perfect cell's highest level, moved by r²SCAN's step from its k-point to the true top, and the gap of 7.1 eV is DD-RSH-CAM's by our DFT code. DD-RSH-CAM's share of exact exchange falls from 100% at short range to 33% at long range, which is the inverse of the crystal's electronic permittivity, and is half way between at 0.3 Å.", "As the Fermi level rises through the gap, the defect's charge goes from +2 to 0. (+2/0) lies 3.98 eV above the valence-band top and 3.07 eV below the conduction-band bottom. It takes more than one electron at once (negative U), and there the charge +1 lies 0.46 eV higher. No negative state was found to be stable in the gap.", "Counting from the valence-band top, the study from r²SCAN's energies, in HSE06's gap of 4.7 eV, has (+2/0) at 2.18 eV. That puts (+2/0) 2.53 eV below HSE06's conduction-band bottom.", "At a charge of +2, one Si atom nearby moves 1.3 Å away from the site, and then has 4 O at 1.60 to 1.80 Å. At a charge of 0, its nearest Si (at first 1.63 Å away) moves about 0.15 Å inwards, and its 2 nearest Zn (at first 1.96 Å away) move about 0.3 Å inwards.", "At a charge of +1, DD-RSH-CAM leaves a force of 1.1 eV/Å, net of any in the perfect cell, on an atom of a localised state that misses being stable by 0.46 eV, so that state might gain up to some tenths of an eV by relaxing.", "No run was made at a negative charge, since the search stops where PBEsol shows no level of the defect's own for more electrons, so such a state isn't ruled out.", "The remaining notes are on the crystal's structure and ground state.", "The crystal lies 14 meV per atom above another structure of this formula, a measured one (COD 9007627) in space group R-3."]}, "run_times": {"this_property": ["Our DFT code, r²SCAN DFPT permittivity and Born charges with their ground state (28 atoms, 36 k-points, further k-points of its own for the field's response): 27 s on 16 vCPUs (AMD EPYC).", "Our DFT code, RPA@r²SCAN dielectric matrix at one q-point with its ground state (28 atoms, 2 k-points, 1,446 empty bands, 150 eV screening cutoff): 46 s on 16 vCPUs (AMD EPYC).", "Our DFT code, DD-RSH-CAM single point (28 atoms, 18 k-points): 70 s on 16 vCPUs (AMD EPYC).", "Our DFT code, r²SCAN single point (28 atoms, 36 k-points): 15 s on 4 vCPUs (AMD EPYC).", "Our DFT code, HSE06 single point (28 atoms, 18 k-points): 49 s on 16 vCPUs (AMD EPYC).", "Our DFT code, r²SCAN single point with band energies (28 atoms, 64 k-points, bands at 4 k-points): 20 s on 4 vCPUs (AMD EPYC).", "Our DFT code, r²SCAN DFPT Γ-point phonons, permittivity and Born charges with their ground state (28 atoms, 36 k-points, further k-points of its own for the field's response): 82 s on 16 vCPUs (AMD EPYC).", "pydefect, finite-size charge corrections, 10 runs: 2 to 3 s each on 4 vCPUs, summing to 22 s.", "Its runs, timed or not, include those on the perfect crystal, and the semilocal search for the defect's structures."]}}